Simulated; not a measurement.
{"formula": "HfRu3Ga2", "space_group": "P-3m1", "property": "surface energy and work function", "of": {"face": "(1 0 -1 0)", "termination": "RuGa, with HfRu at 1.26 Å beneath it as cut"}, "method": {"name": "r²SCAN on a slab", "program": "dft", "known_error": "In our r²SCAN tests, work functions were 0.2 eV too low on average and up to 0.7 (37 faces of 16 crystals), and five elements' mean surface energies within 21% of measurement; compounds' are untested."}, "notes": ["The surface stress is rough: in our test on one face of a metal, it went from 0.8 to 1.9 N/m with the mesh and the thickness.", "The cut breaks 26.0 Ru–Ga (2.62 to 2.70 Å), 17.3 Ru–Ru (3.01 to 3.22 Å), 8.7 Hf–Ga (3.03 Å) and 8.7 Hf–Ru (2.72 Å) bonds per nm², for the two new faces together.", "The slab is bare and stoichiometric. A learned potential (PET-OMat) chose its cut and starting positions, from which r²SCAN relaxed it. A reconstruction may have been missed, and no other thickness was tried.", "The values leave out spin–orbit coupling."], "structure": {"cell": {"a": 4.377, "c": 5.269}, "sites": [["Hf", "1a", 0, 0, 0], ["Ru", "1b", 0, 0, 0.5], ["Ru", "2d", "1/3", "2/3", 0.1894], ["Ga", "2d", "1/3", "2/3", 0.6825]], "relaxed_in": "r²SCAN", "starting_structure": "a calculated one from the Alexandria database", "slab": {"atoms": 24, "thickness_A": 15.2, "surface_cell": {"a": 4.38, "b": 5.27, "gamma": 90.0}}}, "values": {"surface_energy_J_per_m2": 2.38, "work_function_eV": 4.4, "tensile_surface_stress_averaged_over_directions_N_per_m": 1.6, "outer_atoms_move_out_from_slab_middle_A": {"Ru": -0.13, "Ga": -0.12}}, "ground_state": {"method": "r²SCAN", "program": "dft", "energy_above_hull_meV_per_atom": 0, "magnetic_order": "none"}, "notes_on_the_results": {"notes": ["Another cut of this face gives 2.53 J/m²."]}, "run_times": {"this_property": ["The learned potential PET-OMat, first guess at the structure, which DFT may not use (6 atoms): 8 s on 4 vCPUs (Intel Xeon).", "The learned potential PET-OMat, screening and relaxations of candidate slabs, 3 runs (at most 112 atoms): from 26 s (1 face) to 2.9 min (14 faces) on 16 vCPUs (AMD EPYC), summing to 3.8 min.", "r²SCAN relaxation in a fixed cell, 4 runs (cell with vacuum): from 24 s (18 atoms, 81 k-points, 6 steps) to 1.9 min (48 atoms, 35 k-points, 6 steps) on 16 vCPUs, summing to 3.5 min.", "r²SCAN relaxation in a fixed cell (36 atoms, 45 k-points, cell with vacuum, 8 steps): 5 s on one H100 GPU.", "r²SCAN single point, 6 runs: from 38 s (6 atoms, 13×13×13 k-mesh) to 3.2 min (24 atoms, 143 k-points, cell with vacuum) on 4 vCPUs, summing to 12 min.", "r²SCAN single point, 4 runs: from 19 s (18 atoms, 169 k-points, cell with vacuum) to 3.0 min (48 atoms, 77 k-points, cell with vacuum) on 16 vCPUs, summing to 5.1 min.", "Together these used 4.1 vCPU-hours and 5 s of an H100.", "These runs were for 5 cuts of its faces together."]}}